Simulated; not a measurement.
{"material": "amorphous SiO₂/largely crystalline HfO₂ with an oxide layer of 75% Sc and 25% C", "family": "dipole layers between amorphous silica and largely crystalline hafnia", "design": {"dopant": "Sc", "codopant": "C", "share": 25}, "added_cations_1e14_per_cm2": {"C": 1.81, "Sc": 5.44}, "method": "Learned potentials made this structure. NEP89 quenched the two films, and PET-MAD relaxed them, and then, with every mass set to 25 u, melted the middle of the stack at 5000 K, held it at 3200 K for 4.5 ps, cooled it to 1400 K in 9 ps and then to 100 K, and relaxed it. r²SCAN at 500 eV (PAW, Γ point, dipole correction) then relaxed it for up to 12 steps, towards 0.12 eV/Å. Atoms tagged 0 stayed where the potentials put them, and those tagged 2 moved as one body. The undoped stacks' and crystalline oxides' values were calculated beforehand in the DFT code, with the same PAW files. A threshold shift is the vacuum step of a blank, which is the same stack with a layer of HfO₂, less this stack's. In trials with C alone, no chain of bonds joined the silica to the hafnia in 12 of 16 cells. The shift of such a cell is that of two separate faces with the oxide between them, and not of a bonded gate stack. About half of the carbon was free CO₂.", "check_against_measurements": "This method missed its check: for six elements, differences between mean shifts were 0.32 V off, where 0.25 was allowed and predicting no change gives 0.44. That supports a large change's direction, and not its size. The other quantities are unchecked. No measured shift was compared for C. Measured with Sc alone, in other stacks: −0.05 V for a whole film of its oxide, with fixed charge taken out (Adachi et al., ECS Transactions 11(4), 157, 2007).", "limits": "There is no silicon channel, gate metal or fixed charge, and the layer was put at the interface by hand. The potentials have no explicit long-range electrostatics. PET-MAD's energies favour large dipoles more than r²SCAN's do, so it probably exaggerates differences between layers. The slab's free faces can set its gap. The melt's height is fixed by an assumed volume for each oxide, which the added thickness mostly repeats.", "note": "This is one small glass. Its step scatters from glass to glass by 0.6 to 1.2 V, depending on the layer, so only the mean of many is a prediction. A state's shares are as the DFT code divides it among the atoms, and another division would give other shares.", "zero_of_the_shifts": "The blank only adds HfO₂ to HfO₂, which should shift nothing, yet its vacuum step lies 0.26 ± 0.05 V from that of the stack with no layer, for an unknown cause. So the zero of these shifts is unsure by about that much, and those from the blank were mostly more negative than the measured ones. This layer's mean shift is negative from the blank and positive from the stack with no layer, so the calculation doesn't show which way it moves a threshold.", "threshold_shift_of_all_cells_V": {"mean": -0.112, "standard_error": 0.085, "cells": 128, "mean_from_the_stack_with_no_layer": 0.152}, "r2SCAN": {"vacuum_step_hafnia_less_silica_eV": -0.955, "slab_gap_eV": 4.315, "highest_filled_state_shares": {"O": 0.95, "Si": 0.0, "Hf": 0.05, "Sc": 0.0, "C": 0.0}, "lowest_empty_state_shares": {"O": 0.4, "Si": 0.01, "Hf": 0.5, "Sc": 0.08, "C": 0.01}, "threshold_shift_V": -0.473, "largest_force_left_eV_per_angstrom": 0.074, "dopants": {"C": {"effective_coordination_number": 2.47, "oxygen_bond_angstrom": 1.219, "share_of_its_oxygens_on_Si": 0.2, "share_of_its_oxygens_on_Hf": 0.0}, "Sc": {"effective_coordination_number": 4.24, "oxygen_bond_angstrom": 2.037, "share_of_its_oxygens_on_Si": 0.67, "share_of_its_oxygens_on_Hf": 0.38}}, "Si_O_Si_bridges": 37, "oxygens_on_one_Si": 22, "O_O_bonds": 0}, "structure_from_the_learned_potentials": {"cell_angstrom": [10.5, 10.5, 29.0], "elements": "O Si Si Si O O O Si O O O Si Si O Si O Si Si Si O Si O O Si O O O Si Si O O O O O Si O O Si O O Si O O O O Si O O Si O O O O Si O Si O O O Si Si O O Si O O O O O O O O O O O O O O O Hf O O O Hf O O O Hf O O Hf O Hf O O O O Hf O O O Hf O O Hf O O Hf Hf Hf O O O Hf O Hf O O O O O Hf Hf Hf Hf O O O Hf Hf O O Hf O O O Hf Hf Hf O Hf O O O O O O O Sc Sc O Sc Sc C O O C O O O Sc O Sc O O", "tags": "001111000001101110010001101001100011101001111100110101001111100011011110122121111112121212212111211222211221211221212212121221111222122211212221111111111111111111111", "positions_angstrom": [[3.377, 3.662, 5.778], [4.443, 4.417, 6.762], [7.311, 6.708, 8.846], [1.848, 0.308, 18.966], [4.954, 5.876, 14.016], [1.763, 7.812, 11.795], [4.053, 10.207, 8.227], [3.452, 9.07, 7.224], [10.32, 10.194, 5.592], [0.429, 7.787, 6.875], [9.6, 4.135, 7.09], [5.588, 7.35, 13.779], [4.419, 10.385, 9.798], [0.727, 4.237, 5.134], [1.335, 0.377, 13.447], [2.516, 3.275, 10.399], [0.354, 8.024, 12.464], [1.226, 7.245, 8.224], [0.24, 4.218, 8.208], [8.592, 6.022, 16.532], [5.361, 7.169, 6.707], [0.87, 9.965, 8.047], [9.397, 2.346, 5.101], [9.518, 8.593, 9.84], [0.744, 1.486, 9.746], [4.699, 8.564, 6.32], [7.521, 2.984, 9.928], [9.644, 3.925, 5.503], [10.428, 0.563, 8.722], [0.346, 9.53, 13.185], [9.376, 10.192, 9.593], [4.219, 6.012, 6.639], [7.773, 5.666, 7.734], [6.551, 6.678, 5.714], [2.013, 1.763, 10.713], [5.074, 3.292, 10.696], [9.886, 4.056, 9.578], [0.819, 9.331, 6.547], [5.164, 3.479, 15.208], [2.749, 7.837, 8.062], [1.814, 3.294, 5.981], [8.243, 7.988, 9.09], [0.986, 0.228, 17.605], [3.854, 8.889, 17.993], [3.176, 4.922, 15.83], [4.728, 5.027, 15.378], [6.019, 4.172, 6.37], [0.948, 5.666, 8.32], [6.255, 2.212, 10.609], [5.76, 0.844, 9.907], [9.992, 1.498, 7.468], [10.186, 6.873, 13.344], [1.41, 1.772, 5.571], [3.867, 4.128, 9.938], [2.364, 9.515, 6.096], [7.235, 5.285, 6.224], [6.987, 7.15, 13.032], [1.452, 1.434, 12.223], [0.413, 7.893, 9.454], [8.469, 4.228, 10.377], [9.942, 6.978, 16.454], [4.112, 3.984, 8.287], [5.928, 7.349, 8.234], [10.37, 1.303, 5.887], [9.246, 8.246, 15.653], [8.764, 4.423, 11.933], [1.483, 3.366, 7.579], [4.54, 8.938, 10.433], [3.208, 0.724, 10.48], [7.646, 5.752, 10.177], [3.816, 5.644, 10.447], [8.346, 4.826, 5.108], [9.713, 2.155, 18.102], [3.41, 5.354, 22.081], [10.409, 0.103, 22.078], [8.571, 1.454, 20.21], [6.908, 7.881, 21.891], [5.551, 0.544, 13.269], [5.871, 8.295, 15.116], [3.438, 7.828, 19.627], [5.149, 6.72, 20.192], [1.34, 1.36, 20.128], [4.191, 3.579, 17.939], [10.41, 3.88, 23.467], [3.282, 1.023, 18.609], [8.658, 2.586, 23.838], [4.431, 8.221, 13.077], [1.659, 1.217, 22.361], [0.287, 0.974, 14.559], [5.158, 7.839, 23.847], [3.41, 3.879, 23.464], [6.926, 9.312, 17.858], [5.161, 1.216, 22.361], [0.846, 6.24, 16.236], [1.592, 6.878, 20.246], [5.212, 1.455, 20.211], [3.408, 2.628, 21.878], [8.438, 0.402, 18.35], [7.024, 4.232, 18.316], [1.663, 5.026, 23.898], [3.409, 0.101, 22.075], [8.659, 6.472, 22.378], [1.658, 2.586, 23.832], [2.722, 0.013, 14.115], [1.934, 4.941, 17.45], [8.66, 10.283, 23.895], [10.41, 5.356, 22.086], [6.986, 8.254, 19.824], [10.408, 9.136, 23.474], [0.276, 1.689, 16.478], [5.594, 5.868, 16.509], [5.159, 2.585, 23.833], [10.402, 2.631, 21.88], [8.634, 5.453, 18.637], [5.16, 5.025, 23.897], [10.495, 8.079, 19.846], [10.4, 7.883, 21.892], [8.656, 7.84, 23.853], [1.729, 9.333, 19.648], [6.908, 2.629, 21.878], [6.922, 6.791, 18.442], [8.659, 1.219, 22.364], [6.937, 2.799, 19.792], [5.161, 6.468, 22.375], [6.911, 3.878, 23.466], [8.797, 9.356, 19.687], [5.29, 9.267, 20.009], [1.82, 2.894, 16.68], [5.1, 10.434, 18.312], [3.409, 9.134, 23.47], [6.911, 5.354, 22.083], [1.66, 10.281, 23.892], [10.46, 3.098, 19.743], [5.158, 10.281, 23.893], [1.656, 7.84, 23.845], [8.661, 5.027, 23.899], [5.28, 5.355, 18.566], [3.63, 2.817, 19.773], [6.909, 9.134, 23.473], [1.901, 3.824, 19.466], [1.659, 6.469, 22.375], [6.91, 0.101, 22.078], [3.407, 7.879, 21.89], [8.76, 6.782, 20.257], [10.449, 4.68, 18.286], [7.746, 0.291, 13.52], [6.965, 1.754, 12.062], [1.468, 4.539, 13.235], [4.52, 9.92, 14.619], [3.63, 7.468, 11.325], [6.763, 1.399, 18.252], [7.054, 7.483, 16.546], [9.205, 10.003, 14.687], [0.683, 4.167, 13.988], [4.683, 0.568, 16.279], [5.21, 4.034, 20.167], [6.736, 0.834, 12.974], [3.332, 6.143, 18.386], [10.396, 3.752, 14.745], [10.01, 7.45, 18.043], [3.908, 2.487, 16.293], [9.483, 8.197, 11.425], [8.56, 6.353, 12.31], [8.993, 0.46, 16.365], [8.712, 4.038, 20.134]]}, "structure_after_r2SCAN": {"cell_angstrom": [10.5, 10.5, 29.0], "elements": "O Si Si Si O O O Si O O O Si Si O Si O Si Si Si O Si O O Si O O O Si Si O O O O O Si O O Si O O Si O O O O Si O O Si O O O O Si O Si O O O Si Si O O Si O O O O O O O O O O O O O O O Hf O O O Hf O O O Hf O O Hf O Hf O O O O Hf O O O Hf O O Hf O O Hf Hf Hf O O O Hf O Hf O O O O O Hf Hf Hf Hf O O O Hf Hf O O Hf O O O Hf Hf Hf O Hf O O O O O O O Sc Sc O Sc Sc C O O C O O O Sc O Sc O O", "tags": "001111000001101110010001101001100011101001111100110101001111100011011110122121111112121212212111211222211221211221212212121221111222122211212221111111111111111111111", "positions_angstrom": [[3.377, 3.662, 5.778], [4.443, 4.417, 6.762], [7.31, 6.709, 8.843], [1.707, 0.468, 18.989], [4.879, 6.029, 14.048], [1.716, 7.843, 11.837], [4.053, 10.207, 8.227], [3.452, 9.07, 7.224], [10.32, 10.194, 5.592], [0.429, 7.787, 6.875], [9.6, 4.135, 7.09], [5.527, 7.493, 13.78], [4.403, 10.403, 9.801], [0.727, 4.237, 5.134], [1.248, 0.426, 13.472], [2.502, 3.286, 10.404], [0.303, 8.057, 12.502], [1.226, 7.245, 8.224], [0.24, 4.218, 8.208], [8.454, 6.156, 16.575], [5.361, 7.169, 6.707], [0.87, 9.965, 8.047], [9.397, 2.346, 5.101], [9.518, 8.59, 9.838], [0.741, 1.495, 9.736], [4.699, 8.564, 6.32], [7.513, 3.0, 9.953], [9.644, 3.925, 5.503], [10.428, 0.563, 8.722], [0.279, 9.566, 13.214], [9.377, 10.188, 9.588], [4.219, 6.012, 6.639], [7.773, 5.666, 7.734], [6.551, 6.678, 5.714], [1.994, 1.774, 10.719], [5.06, 3.337, 10.696], [9.872, 4.072, 9.577], [0.819, 9.331, 6.547], [5.052, 3.64, 15.244], [2.749, 7.837, 8.062], [1.814, 3.294, 5.981], [8.26, 7.978, 9.065], [0.864, 0.409, 17.618], [3.763, 9.012, 18.021], [3.07, 5.091, 15.866], [4.616, 5.188, 15.409], [6.019, 4.172, 6.37], [0.948, 5.666, 8.32], [6.229, 2.245, 10.621], [5.738, 0.871, 9.922], [9.992, 1.498, 7.468], [10.112, 6.905, 13.364], [1.41, 1.772, 5.571], [3.844, 4.149, 9.936], [2.364, 9.515, 6.096], [7.235, 5.285, 6.224], [6.916, 7.268, 13.016], [1.407, 1.44, 12.217], [0.414, 7.892, 9.456], [8.464, 4.247, 10.39], [9.819, 7.092, 16.496], [4.112, 3.984, 8.287], [5.928, 7.349, 8.234], [10.37, 1.303, 5.887], [9.167, 8.352, 15.661], [8.751, 4.474, 11.943], [1.483, 3.366, 7.579], [4.514, 8.95, 10.428], [3.187, 0.733, 10.481], [7.625, 5.762, 10.178], [3.769, 5.671, 10.434], [8.346, 4.826, 5.108], [9.57, 2.301, 18.118], [3.283, 5.531, 22.12], [10.281, 0.28, 22.117], [8.458, 1.62, 20.237], [6.781, 8.058, 21.93], [5.443, 0.686, 13.33], [5.8, 8.435, 15.12], [3.304, 7.977, 19.655], [5.024, 6.894, 20.226], [1.181, 1.506, 20.152], [4.022, 3.738, 17.967], [10.282, 4.057, 23.506], [3.158, 1.152, 18.672], [8.53, 2.763, 23.877], [4.368, 8.347, 13.068], [1.532, 1.393, 22.4], [0.197, 1.054, 14.568], [5.031, 8.015, 23.886], [3.283, 4.055, 23.503], [6.812, 9.453, 17.889], [5.034, 1.392, 22.4], [0.709, 6.334, 16.278], [1.458, 7.036, 20.283], [5.088, 1.63, 20.252], [3.28, 2.804, 21.916], [8.315, 0.552, 18.376], [6.89, 4.38, 18.359], [1.536, 5.203, 23.937], [3.282, 0.277, 22.114], [8.532, 6.649, 22.417], [1.531, 2.763, 23.871], [2.623, 0.08, 14.168], [1.821, 5.06, 17.494], [8.532, 10.46, 23.934], [10.283, 5.533, 22.124], [6.864, 8.412, 19.861], [10.281, 9.312, 23.512], [0.109, 1.847, 16.484], [5.47, 6.028, 16.551], [5.032, 2.762, 23.872], [10.274, 2.808, 21.919], [8.508, 5.595, 18.686], [5.032, 5.202, 23.936], [10.368, 8.231, 19.883], [10.273, 8.059, 21.931], [8.529, 8.016, 23.892], [1.6, 9.486, 19.656], [6.781, 2.806, 21.917], [6.799, 6.937, 18.49], [8.531, 1.396, 22.402], [6.809, 2.955, 19.831], [5.034, 6.644, 22.414], [6.783, 4.055, 23.505], [8.686, 9.514, 19.715], [5.186, 9.45, 20.051], [1.672, 3.039, 16.659], [4.98, 10.582, 18.352], [3.282, 9.311, 23.509], [6.784, 5.531, 22.122], [1.533, 10.458, 23.931], [10.314, 3.238, 19.774], [5.031, 10.458, 23.932], [1.529, 8.016, 23.884], [8.534, 5.204, 23.938], [5.148, 5.515, 18.607], [3.503, 2.97, 19.811], [6.782, 9.31, 23.512], [1.771, 3.96, 19.493], [1.532, 6.645, 22.414], [6.783, 0.278, 22.117], [3.28, 8.056, 21.929], [8.636, 6.945, 20.297], [10.318, 4.814, 18.331], [7.63, 0.326, 13.548], [6.9, 1.809, 12.09], [1.044, 4.35, 13.444], [4.425, 10.036, 14.698], [3.591, 7.5, 11.345], [6.642, 1.543, 18.297], [6.93, 7.616, 16.601], [9.115, 10.102, 14.719], [0.236, 4.062, 14.206], [4.56, 0.721, 16.318], [5.068, 4.2, 20.196], [6.635, 0.911, 13.017], [3.202, 6.293, 18.43], [9.924, 3.726, 14.991], [9.868, 7.575, 18.078], [3.773, 2.652, 16.299], [9.465, 8.213, 11.425], [8.487, 6.398, 12.335], [8.877, 0.572, 16.383], [8.578, 4.195, 20.181]]}, "run_times": ["melt and quench of 2 cells with the learned potential PET-MAD, 64 runs (165 atoms): 2,082 to 5,912 s each on 4 vCPUs (AMD EPYC, Intel Xeon).", "r²SCAN relaxation, 128 runs (165 atoms): 123 to 1,053 s each on 16 vCPUs (AMD EPYC, Intel Xeon).", "HSE06 single point, 4 runs (165 atoms): 531 to 640 s each on 16 vCPUs (AMD EPYC, Intel Xeon)."]}